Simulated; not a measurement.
{"molecule": "MoMeF3", "what": "How trifluoro(methyl)molybdenum ionises, takes up an electron and breaks into ions, in the gas", "formula": "CH3F3Mo", "ligands": {"Me": "methyl"}, "about": "Each species is calculated as one molecule in vacuum, in its lowest form found. Molecules are chosen to fill series, and some have never been made.", "series": ["The ions of MMeF3, in the gas", "The ions of MoF3X, in the gas", "The ions of MoMe₄₋ₙFₙ, in the gas", "The ions of MoMeFₙ, in the gas", "Ions by the loss of Me from MMeF3, in the gas", "Ions by the loss of X from MoF3X, in the gas", "Ions by the loss of Me from MoMeFₙ, in the gas", "Ions by the loss of F from MMeF3, in the gas", "Ions by the loss of F from MoF3X, in the gas", "Ions by the loss of F from MoMeFₙ, in the gas"], "method": {"program": "PySCF 2.15.1, with density fitting. Our own code converges most of its orbitals, by direct minimisation, moves the atoms, and does some of its sums in a faster order.", "structures": "Relaxed in ωB97X-D3(BJ) and def2-TZVP (def2-SVP on C and H past 12 atoms), with core potentials beyond Kr, and with diffuse s and p functions for an anion. Differences of its forces gave the harmonic vibrations. Hirshfeld's charges and spins rest on spherical, spin-restricted Hartree–Fock atoms in their ground configurations, with fractional fillings.", "search": "A neutral's shapes, conformers and spins were searched with the learned potential OrbMol-v2, and then with DFT. Each ion was relaxed in its likely spins, first in def2-SVP, from the neutral's structure, from forms that the potential proposed and, with up to 8 atoms, from stretched and bent ones. It's the lowest form that any start reached, even if its bonds changed. Other isomers weren't searched for, and may lie lower.", "energies": "Differences of single points on those structures, with all electrons and scalar relativity (X2C), in x2c-TZVPPall with diffuse s, p and d functions (on H, x2c-TZVPall with a diffuse s). Each electronic state is the lowest found in ωB97X-D3(BJ), and the other methods start from it. Open shells are unrestricted, and so is a singlet where that was found to lower it. The main method is ωB97M-V, whose VV10 term is added after convergence, and B2GP-PLYP is a double hybrid. Each species has the spin that is lowest in ωB97M-V, unless all three other functionals put another lower. PBE0, and r²SCAN more so, tend to spread a hole or an extra electron too widely, which makes such ions too stable. An anion counts only if it holds its electron, in ωB97M-V and at its own structure, since the energy of one that doesn't depends on the basis.", "CCSD(T)": "On BHandHLYP's determinant of the same state, in x2c-QZVPPall with diffuse s to f functions (on H, x2c-TZVPPall with diffuse s and p). The empty orbitals are cut to the natural ones with fillings over about 10⁻⁴, and MP2 adds the rest. The valence is correlated, with the outer core of groups 1 to 12 and the filled d shell of groups 13 and 14. It isn't extrapolated to a complete basis.", "shared_terms": "Every method's value includes the same spin–orbit shift, from two-component X2C with Boettger's screening, in a split-valence basis, with 30% exact and 70% non-collinear Slater exchange, whose spin part is scaled where a transition metal's spin would otherwise change. In tests that scaling itself lowered a state by up to 0.14 eV (2% of an ionisation energy), and which states had it isn't recorded. The shift can also miss much of a degenerate level's lowering, which matters most in small radicals of heavy metals. Adiabatic values and thresholds are for 0 K, with the same unscaled zero-point energies. Vertical ones have none. An affinity is positive where the anion lies below the neutral.", "neutrals_whose_search_was_refined_in_PBE0-D3(BJ)_in_dft": ["MoF3", "CH3"]}, "checks_against_measurements": ["On 24 measured vertical ionisation energies of transition metals' compounds (d⁰ and d¹⁰ halides and oxides, metallocenes and two carbonyls), ωB97M-V is off by a mean of 0.22 eV (2.3%), which passes the limit of 5% that was set beforehand, as do its trends. It had no case like this one, so this counts as unchecked.", "On 23 measured adiabatic ionisation energies of transition metals' compounds (small oxides, carbonyls, Cp compounds and three monofluorides), ωB97M-V is off by a mean of 0.22 eV (2.9%), which passes the limit of 5% that was set beforehand, as do its trends. It had no case like this one, so this counts as unchecked.", "On 36 measured adiabatic electron affinities of transition metals' compounds (mostly oxides and carbonyls, with only two halides), ωB97M-V is off by a mean of 0.20 eV (9.8%), which passes the limit of 12% that was set beforehand, as do its trends. It had no case like this one, so this counts as unchecked.", "On 14 measured vertical detachment energies (two thirds of them of metal halides' closed-shell anions), ωB97M-V is off by a mean of 0.13 eV (2.7%), but that is too few to judge. It gave no value for 1 more. Its mean signed error is -2.0%, and its largest is 0.22 eV. Its differences between related molecules are 17% off, and 5 of the 5 that are clearly not zero have the right sign. The other methods' mean errors are PBE0-D3(BJ) 11.1% on 14, r²SCAN-D4 15.0% on 14, B2GP-PLYP-D3(BJ) 5.4% on 14, CCSD(T) 1.2% on 14.", "On 16 measured thresholds of dissociative ionisation (of halomethanes, three hydrides and three carbonyls), ωB97M-V is off by a mean of 0.25 eV (2.1%), which passes the limit of 3% that was set beforehand, as do its trends. It had no case like this one, so this counts as unchecked.", "Vertical affinities and the other thresholds have no check of their own."], "check_of_the_search": "120 of these molecules, of up to 25 atoms, were drawn at random and calculated again from other starts, with twice the search. Of 63 main-group ones, 59 kept their ionisation energies and adiabatic affinity within 0.05 eV (about 0.5% of an ionisation energy), and in 1 a value changed by over 0.2 eV or only one search found the ion. Of 57 with a transition metal, 54 kept their ionisation energies and adiabatic affinity within 0.05 eV (about 0.5% of an ionisation energy), and in none a value changed by over 0.2 eV or only one search found the ion.", "check_in_a_second_code": "Psi4 1.11 repeated ωB97M-V's single points for 56 small molecules drawn at random, from its own first guess and with no search for the electronic state. Of 99 adiabatic ionisation energies and affinities, 88 agree within 0.02 eV (about 0.2% of an ionisation energy, or 1% of an affinity), and 9 differ by over 0.1 eV. In 8 of those Psi4's total energies are the higher, as they would be if it stopped in a higher state. The median difference is 0.3 meV. ", "doubts": ["Some of these results are doubtful; see the notes after them."], "ionisation": {"vertical_ionisation_energy": {"eV": {"ωB97M-V": 9.21, "PBE0-D3(BJ)": 9.16, "r²SCAN-D4": 8.85, "B2GP-PLYP-D3(BJ)": 9.1, "CCSD(T)": 9.16}, "agreement": "They agree on its sign, and span 0.36 eV (4% of ωB97M-V's).", "of_which_eV": {"spin–orbit": -0.03}}, "adiabatic_ionisation_energy": {"eV": {"ωB97M-V": 8.81, "PBE0-D3(BJ)": 8.73, "r²SCAN-D4": 8.52, "B2GP-PLYP-D3(BJ)": 8.74, "CCSD(T)": 8.81}, "agreement": "They agree on its sign, and span 0.29 eV (3% of ωB97M-V's).", "of_which_eV": {"zero-point": 0.01, "spin–orbit": 0.0}}, "the_ion's_relaxation_from_the_neutral's_structure_in_ωB97M-V_eV": -0.44, "the_orbital_that_is_emptied_in_ωB97M-V": {"percent_on": {"Mo 4d": 75, "F 2p": 17}, "rms_radius_Å": 1.3, "without_that_electron_it_is_a": "doublet"}}, "attachment": {"vertical_electron_affinity": {"eV": {"ωB97M-V": 0.35, "PBE0-D3(BJ)": 0.18, "r²SCAN-D4": 0.11, "B2GP-PLYP-D3(BJ)": 0.16, "CCSD(T)": 0.25}, "agreement": "They agree on its sign, and span 0.24 eV (69% of ωB97M-V's).", "of_which_eV": {"spin–orbit": 0.04}}, "adiabatic_electron_affinity": {"eV": {"ωB97M-V": 1.35, "PBE0-D3(BJ)": 1.24, "r²SCAN-D4": 1.15, "B2GP-PLYP-D3(BJ)": 1.29, "CCSD(T)": 1.38}, "agreement": "They agree on its sign, and span 0.23 eV (17% of ωB97M-V's).", "of_which_eV": {"zero-point": 0.06, "spin–orbit": 0.0}}, "anion's_vertical_detachment_energy": {"eV": {"ωB97M-V": 2.39, "PBE0-D3(BJ)": 2.32, "r²SCAN-D4": 2.09, "B2GP-PLYP-D3(BJ)": 2.32, "CCSD(T)": 2.39}, "agreement": "They agree on its sign, and span 0.30 eV (13% of ωB97M-V's).", "of_which_eV": {"spin–orbit": 0.0}}, "the_ion's_relaxation_from_the_neutral's_structure_in_ωB97M-V_eV": -0.97, "the_extra_electron's_orbital_in_the_relaxed_anion_in_ωB97M-V": {"percent_on": {"Mo 4d": 73, "F 2p": 16, "C 2p": 5, "beyond the free atoms' filled and partly filled shells": 5}, "rms_radius_Å": 1.4, "without_that_electron_it_is_a": "triplet"}}, "breaking": {"a_threshold_is": "The least energy that an electron has to bring, for two parts at rest in their lowest forms. An ion can appear later than that, since no barrier or rate of breaking is calculated, and attachment happens only at the molecule's resonances, which aren't calculated either. A negative threshold means that the step gives out energy. To break a bond into neutrals or an ion pair, an electron usually has to excite the molecule first, which can take several eV more than the energy given. Only the breaks that are listed were calculated, and another, such as one within a ligand or the loss of H2 or HX, may need less.", "breaks": [{"parts": [{"species": "MoF3", "name": "molybdenum trifluoride", "spins": {"MoF3": "quartet", "MoF3⁺": "triplet", "MoF3⁻": "quintet"}, "in_ωB97M-V_eV": {"adiabatic ionisation energy": 9.54, "adiabatic electron affinity": 1.19}}, {"species": "CH3", "name": "methyl radical", "spins": {"CH3": "doublet", "CH3⁺": "singlet", "CH3⁻": "singlet"}, "in_ωB97M-V_eV": {"adiabatic ionisation energy": 9.74, "adiabatic electron affinity": 0.05}}], "thresholds": [{"bond dissociation energy at 0 K": "MoMeF3 → MoF3 + CH3", "eV": {"ωB97M-V": 2.25, "PBE0-D3(BJ)": 2.26, "r²SCAN-D4": 2.26, "B2GP-PLYP-D3(BJ)": 2.27, "CCSD(T)": 2.24}, "agreement": "They agree on its sign, and span 0.03 eV (1% of ωB97M-V's).", "of_which_eV": {"zero-point": -0.17, "spin–orbit": 0.0}}, {"dissociative ionisation": "e⁻ + MoMeF3 → MoF3⁺ + CH3 + 2 e⁻", "eV": {"ωB97M-V": 11.79, "PBE0-D3(BJ)": 11.78, "r²SCAN-D4": 11.58, "B2GP-PLYP-D3(BJ)": 11.76, "CCSD(T)": 11.8}, "agreement": "They agree on its sign, and span 0.22 eV (2% of ωB97M-V's).", "of_which_eV": {"zero-point": -0.16, "spin–orbit": -0.01}, "dissociation_energy_of_MoMeF3⁺_into_these_in_ωB97M-V_eV": 2.99}, {"dissociative ionisation": "e⁻ + MoMeF3 → MoF3 + CH3⁺ + 2 e⁻", "eV": {"ωB97M-V": 11.99, "PBE0-D3(BJ)": 12.25, "r²SCAN-D4": 12.42, "B2GP-PLYP-D3(BJ)": 12.04, "CCSD(T)": 12.05}, "agreement": "They agree on its sign, and span 0.43 eV (4% of ωB97M-V's).", "of_which_eV": {"zero-point": -0.13, "spin–orbit": 0.0}, "dissociation_energy_of_MoMeF3⁺_into_these_in_ωB97M-V_eV": 3.18}, {"dissociative attachment": "e⁻ + MoMeF3 → MoF3⁻ + CH3", "eV": {"ωB97M-V": 1.06, "PBE0-D3(BJ)": 1.06, "r²SCAN-D4": 1.09, "B2GP-PLYP-D3(BJ)": 1.05, "CCSD(T)": 0.97}, "agreement": "They agree on its sign, and span 0.12 eV (11% of ωB97M-V's).", "of_which_eV": {"zero-point": -0.2, "spin–orbit": 0.0}, "dissociation_energy_of_MoMeF3⁻_into_these_in_ωB97M-V_eV": 2.41}, {"dissociative attachment": "e⁻ + MoMeF3 → MoF3 + CH3⁻", "eV": {"ωB97M-V": 2.2, "PBE0-D3(BJ)": 2.33, "r²SCAN-D4": 2.39, "B2GP-PLYP-D3(BJ)": 2.31, "CCSD(T)": 2.19}, "agreement": "They agree on its sign, and span 0.20 eV (9% of ωB97M-V's).", "of_which_eV": {"zero-point": -0.2, "spin–orbit": 0.0}, "dissociation_energy_of_MoMeF3⁻_into_these_in_ωB97M-V_eV": 3.55}, {"ion pair": "e⁻ + MoMeF3 → MoF3⁻ + CH3⁺ + e⁻", "eV": {"ωB97M-V": 10.8, "PBE0-D3(BJ)": 11.05, "r²SCAN-D4": 11.24, "B2GP-PLYP-D3(BJ)": 10.82, "CCSD(T)": 10.78}, "agreement": "They agree on its sign, and span 0.46 eV (4% of ωB97M-V's).", "of_which_eV": {"zero-point": -0.16, "spin–orbit": 0.0}}]}, {"parts": [{"species": "MoMeF2", "name": "difluoro(methyl)molybdenum", "spins": {"MoMeF2": "quartet", "MoMeF2⁺": "triplet", "MoMeF2⁻": "quintet"}, "in_ωB97M-V_eV": {"adiabatic ionisation energy": 8.49, "adiabatic electron affinity": 1.03}}, {"species": "F", "name": "fluorine atom", "spins": {"F": "doublet", "F⁺": "triplet", "F⁻": "singlet"}, "in_ωB97M-V_eV": {"adiabatic ionisation energy": 17.43, "adiabatic electron affinity": 3.34}}], "thresholds": [{"bond dissociation energy at 0 K": "MoMeF3 → MoMeF2 + F", "eV": {"ωB97M-V": 5.06, "PBE0-D3(BJ)": 4.97, "r²SCAN-D4": 5.22, "B2GP-PLYP-D3(BJ)": 5.08, "CCSD(T)": 5.06}, "agreement": "They agree on its sign, and span 0.25 eV (5% of ωB97M-V's).", "of_which_eV": {"zero-point": -0.09, "spin–orbit": 0.0}}, {"dissociative ionisation": "e⁻ + MoMeF3 → MoMeF2⁺ + F + 2 e⁻", "eV": {"ωB97M-V": 13.54, "PBE0-D3(BJ)": 13.44, "r²SCAN-D4": 13.52, "B2GP-PLYP-D3(BJ)": 13.51, "CCSD(T)": 13.54}, "agreement": "They agree on its sign, and span 0.10 eV (1% of ωB97M-V's).", "of_which_eV": {"zero-point": -0.07, "spin–orbit": -0.01}, "dissociation_energy_of_MoMeF3⁺_into_these_in_ωB97M-V_eV": 4.74}, {"dissociative ionisation": "e⁻ + MoMeF3 → MoMeF2 + F⁺ + 2 e⁻", "eV": {"ωB97M-V": 22.49, "PBE0-D3(BJ)": 22.4, "r²SCAN-D4": 22.75, "B2GP-PLYP-D3(BJ)": 22.45, "CCSD(T)": 22.38}, "agreement": "They agree on its sign, and span 0.37 eV (2% of ωB97M-V's).", "of_which_eV": {"zero-point": -0.09, "spin–orbit": 0.0}, "dissociation_energy_of_MoMeF3⁺_into_these_in_ωB97M-V_eV": 13.68}, {"dissociative attachment": "e⁻ + MoMeF3 → MoMeF2⁻ + F", "eV": {"ωB97M-V": 4.03, "PBE0-D3(BJ)": 3.96, "r²SCAN-D4": 4.24, "B2GP-PLYP-D3(BJ)": 4.04, "CCSD(T)": 3.94}, "agreement": "They agree on its sign, and span 0.30 eV (7% of ωB97M-V's).", "of_which_eV": {"zero-point": -0.14, "spin–orbit": 0.0}, "dissociation_energy_of_MoMeF3⁻_into_these_in_ωB97M-V_eV": 5.38}, {"dissociative attachment": "e⁻ + MoMeF3 → MoMeF2 + F⁻", "eV": {"ωB97M-V": 1.72, "PBE0-D3(BJ)": 1.75, "r²SCAN-D4": 1.94, "B2GP-PLYP-D3(BJ)": 1.73, "CCSD(T)": 1.71}, "agreement": "They agree on its sign, and span 0.23 eV (13% of ωB97M-V's).", "of_which_eV": {"zero-point": -0.09, "spin–orbit": 0.0}, "dissociation_energy_of_MoMeF3⁻_into_these_in_ωB97M-V_eV": 3.08}, {"ion pair": "e⁻ + MoMeF3 → MoMeF2⁺ + F⁻ + e⁻", "eV": {"ωB97M-V": 10.21, "PBE0-D3(BJ)": 10.22, "r²SCAN-D4": 10.24, "B2GP-PLYP-D3(BJ)": 10.16, "CCSD(T)": 10.19}, "agreement": "They agree on its sign, and span 0.08 eV (1% of ωB97M-V's).", "of_which_eV": {"zero-point": -0.07, "spin–orbit": 0.0}}]}], "notes": ["In ωB97M-V the lowest dissociative ionisation here is e⁻ + MoMeF3 → MoF3⁺ + CH3 + 2 e⁻, at 11.79 eV. It's the lowest in the other methods too.", "In ωB97M-V the lowest dissociative attachment here is e⁻ + MoMeF3 → MoF3⁻ + CH3, at 1.06 eV. It's the lowest in the other methods too."]}, "structures": [{"species": "MoMeF3", "spin": "triplet", "⟨S²⟩_in_ωB97M-V": 2.01, "spins_relaxed": ["singlet", "triplet"], "electronic_energies_of_other_low_spins_over_this_one_eV": {"singlet": {"ωB97M-V": 0.39, "PBE0-D3(BJ)": 0.42, "r²SCAN-D4": 0.45, "B2GP-PLYP-D3(BJ)": 0.43, "note": "This is a mixture of spins (⟨S²⟩ is 1.00 in ωB97M-V), so the pure singlet's gap may differ much. It's probably about twice as large."}}, "starts_relaxed": {"by the learned potential": 22, "by DFT": 10}, "in_ωB97X-D3(BJ)": {"parts": [{"part": "Mo", "count": 1, "Hirshfeld_charge_e": 0.88, "Hirshfeld_spin": 1.68}, {"part": "Me", "count": 1, "distances_Å": {"Mo–C": 2.074}, "Hirshfeld_charge_e": -0.1, "Hirshfeld_spin": 0.07}, {"part": "F", "count": 3, "distances_Å": {"Mo–F": 1.854}, "Hirshfeld_charge_e": -0.26, "Hirshfeld_spin": 0.08}], "angles_degrees": {"C–Mo–F": [99, 100], "F–Mo–F": [117]}, "zero_point_energy_eV": 1.139, "harmonic_wavenumbers_cm⁻¹": "112 125 127 155 163 169 580 682 683 684 711 713 1259 1442 1442 3043 3138 3138", "atoms_Å": "Mo 0.000 0.000 0.000; C -0.574 0.730 1.854; H -1.051 -0.067 2.433; H -1.282 1.553 1.723; H 0.303 1.093 2.397; F 0.737 1.543 -0.717; F 1.171 -1.332 0.541; F -1.658 -0.527 -0.641"}}, {"species": "MoMeF3⁺", "spin": "doublet", "⟨S²⟩_in_ωB97M-V": 0.75, "spins_relaxed": ["doublet", "quartet"], "starts_relaxed": {"by the learned potential": 24, "by DFT": 9}, "in_ωB97X-D3(BJ)": {"parts": [{"part": "Mo", "count": 1, "Hirshfeld_charge_e": 1.2, "Hirshfeld_spin": 0.82}, {"part": "Me", "count": 1, "distances_Å": {"Mo–C": 2.017}, "Hirshfeld_charge_e": 0.15, "Hirshfeld_spin": 0.04}, {"part": "F", "count": 1, "distances_Å": {"Mo–F": 1.77}, "Hirshfeld_charge_e": -0.1, "Hirshfeld_spin": 0.01}, {"part": "F", "count": 2, "distances_Å": {"Mo–F": 1.784}, "Hirshfeld_charge_e": -0.12, "Hirshfeld_spin": 0.06}], "angles_degrees": {"C–Mo–F": [100, 103], "F–Mo–F": [104, 121, 123]}, "zero_point_energy_eV": 1.148, "harmonic_wavenumbers_cm⁻¹": "50 127 162 186 201 210 568 651 679 773 788 841 1257 1364 1394 3009 3109 3149", "atoms_Å": "Mo 0.000 0.000 0.000; C -0.520 0.727 1.808; H -0.981 -0.140 2.307; H -1.257 1.530 1.694; H 0.372 1.050 2.355; F 0.703 1.454 -0.726; F 0.965 -1.440 0.421; F -1.530 -0.679 -0.622"}}, {"species": "MoMeF3⁻", "spin": "quartet", "⟨S²⟩_in_ωB97M-V": 3.76, "spins_relaxed": ["doublet", "quartet"], "electronic_energies_of_other_low_spins_over_this_one_eV": {"doublet": {"ωB97M-V": 0.21, "PBE0-D3(BJ)": 0.37, "r²SCAN-D4": 0.36, "B2GP-PLYP-D3(BJ)": 0.36}}, "starts_relaxed": {"by the learned potential": 40, "by DFT": 17}, "in_ωB97X-D3(BJ)": {"parts": [{"part": "Mo", "count": 1, "Hirshfeld_charge_e": 0.52, "Hirshfeld_spin": 2.61}, {"part": "Me", "count": 1, "distances_Å": {"Mo–C": 2.143}, "Hirshfeld_charge_e": -0.31, "Hirshfeld_spin": 0.09}, {"part": "F", "count": 1, "distances_Å": {"Mo–F": 1.982}, "Hirshfeld_charge_e": -0.4, "Hirshfeld_spin": 0.09}, {"part": "F", "count": 2, "distances_Å": {"Mo–F": 1.971}, "Hirshfeld_charge_e": -0.41, "Hirshfeld_spin": 0.11}], "angles_degrees": {"C–Mo–F": [87, 109, 110], "F–Mo–F": [85, 131, 133]}, "zero_point_energy_eV": 1.075, "harmonic_wavenumbers_cm⁻¹": "32 80 106 115 184 231 482 485 532 564 601 669 1186 1450 1451 3007 3077 3093", "atoms_Å": "Mo 0.000 0.000 0.000; C -0.220 1.587 -1.422; H -0.242 1.212 -2.452; H -1.151 2.137 -1.230; H 0.606 2.303 -1.325; F -0.035 1.393 1.409; F -1.243 -1.452 -0.483; F 1.419 -1.238 -0.573"}}], "notes_on_the_results": {"doubts": ["The triplet of MoF3⁻ lies too close to its quintet to be sure of its spin."]}, "run_times": ["search over shapes, conformers and spins, with the learned potential OrbMol-v2, 2 runs (7 to 8 atoms): 14 to 28 s each on 4 vCPUs (AMD EPYC).", "ωB97X-D3(BJ) relaxations of a neutral species, with its vibrations, and its single points in four functionals and with spin–orbit coupling, and its ions at that structure, its Hartree–Fock orbitals and its dipole in small fields, in PySCF, 5 runs (1 to 8 atoms): 14 to 2,069 s each on 4 vCPUs (AMD EPYC).", "CCSD(T) in a quadruple-zeta basis, in PySCF, 18 runs (4 to 8 atoms): 152 to 1,846 s each on 16 vCPUs (AMD EPYC, Intel Xeon).", "search over the ions' shapes, conformers and spins, with the learned potential OrbMol-v2, 4 runs (4 to 8 atoms): 24 to 40 s each on 4 vCPUs (AMD EPYC, Intel Xeon).", "ωB97X-D3(BJ) relaxations of a cation, with its vibrations, and its single points in four functionals and with spin–orbit coupling, in PySCF, 5 runs (1 to 8 atoms): 10 to 796 s each on 4 vCPUs (AMD EPYC, Intel Xeon).", "ωB97X-D3(BJ) relaxations of an anion, with its vibrations, and its single points in four functionals and with spin–orbit coupling, in PySCF, 5 runs (1 to 8 atoms): 13 to 1,633 s each on 4 vCPUs (AMD EPYC, Intel Xeon).", "CCSD(T) in a quadruple-zeta basis, in PySCF, 6 runs (1 to 4 atoms): 7 to 14 s each on 4 vCPUs (AMD EPYC)."]}